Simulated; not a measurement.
{"formula": "Li3(N2H4)(BH4)3", "space_group": "P2_1", "property": "refractive index and optical absorption", "method": {"name": "r²SCAN by independent particles, moved to HSE06's gap, without excitons, local fields, phonons or spin–orbit coupling", "program": "dft", "known_error": "In our tests on 54 crystals with direct gaps over 1.2 eV, it missed the refractive index measured below the gap by 3% on average, while Abbe numbers were about a quarter too high, and absorption near the edge was often only half the measured."}, "notes": ["The onsets share the error of HSE06's gap. In our tests on 19 crystals other than halides to which it gave over 6 eV, HSE06 missed the measured gap, mostly an edge of absorption, by 0.65 eV on average, and was usually too narrow.", "The remaining notes are on the crystal's structure and ground state.", "The gap in r²SCAN is typically 20 to 30% too narrow, by our tests."], "caution": "The crystal's structure or ground state is in some doubt; see the notes after the results.", "structure": {"cell": {"a": 7.466, "b": 6.889, "c": 7.644, "beta": 92.42}, "sites": [["Li", "2a", 0.0859, 0, 0.3126], ["Li", "2a", 0.2965, 0.4988, 0.2072], ["Li", "2a", 0.3015, 0.2614, 0.7359], ["B", "2a", 0.1191, 0.3188, 0.4322], ["B", "2a", 0.1425, 0.471, 0.9206], ["B", "2a", 0.3855, 0.8592, 0.2595], ["N", "2a", 0.3001, 0.9724, 0.8049], ["N", "2a", 0.4538, 0.8698, 0.7402], ["H", "2a", 0.0085, 0.9045, 0.0859], ["H", "2a", 0.0299, 0.829, 0.5098], ["H", "2a", 0.1004, 0.2897, 0.2745], ["H", "2a", 0.148, 0.6114, 0.0161], ["H", "2a", 0.1881, 0.5246, 0.7761], ["H", "2a", 0.1863, 0.8953, 0.7751], ["H", "2a", 0.2044, 0.4662, 0.4595], ["H", "2a", 0.1994, 0.1799, 0.4984], ["H", "2a", 0.2434, 0.343, 0.9755], ["H", "2a", 0.2704, 0.7711, 0.3363], ["H", "2a", 0.3241, 1.0073, 0.1942], ["H", "2a", 0.3149, 0.9682, 0.9379], ["H", "2a", 0.4424, 0.7576, 0.1434], ["H", "2a", 0.4392, 0.8718, 0.6072], ["H", "2a", 0.4469, 0.7268, 0.7739], ["H", "2a", 0.5052, 0.9047, 0.365]], "relaxed_in": "r²SCAN", "starting_structure": "a measured one from the Crystallography Open Database"}, "values": {"refractive_index_at_long_wavelengths": 1.55, "electronic_permittivity": 2.39, "refractive_index_at_589_nm": 1.56, "refractive_index_at_589_nm_by_polarisation": {"along b": 1.55, "at 27° from a": 1.56, "at 24° from c": 1.57}, "birefringence_at_long_wavelengths": 0.018, "birefringence_at_589_nm": 0.019, "abbe_number": 54, "onset_of_direct_absorption_at_1_per_μm_eV": 7.89, "onset_above_band_gap_eV": 0.32, "onset_of_direct_absorption_at_10_per_μm_eV": 8.41, "direct_absorption_at_589_nm_per_μm": 0, "efficiency_of_an_ideal_solar_cell_0.5_μm_thick_by_direct_absorption_percent": 0.0}, "ground_state": {"method": "r²SCAN", "program": "dft", "energy_above_hull_meV_per_atom": 94, "magnetic_order": "none"}, "notes_on_the_results": {"notes": ["Every transition is moved up by 1.09 eV, which makes the least direct gap 7.69 eV, as in HSE06. The band gap in HSE06 is 7.57 eV, and without phonons nothing is absorbed between the two.", "The transition across r²SCAN's least direct gap, at Γ, is weak: its Kane energy 2|p|²/m is 0.21 eV, as a mean over polarisations. The first transition at that point whose mean Kane energy is 1 eV or more lies 0.62 eV higher.", "Some polarisation reaches 1 per μm at 7.76 eV, and at 7.97 eV all of them do, a spread of 0.21 eV. The first polarisation lies at 13° from c and the last at 6° from a, 85° apart.", "Up to 15 eV, the mean ε₂, smoothed, has a peak of 4.6 at 10.1 eV.", "The remaining notes are on the crystal's structure and ground state.", "Its volume ends 6% smaller than in the measured structure from which it began, which is beyond the usual error."]}, "run_times": {"this_property": ["HSE06 single point with band energies (48 atoms, 3×3×3 k-mesh, bands at 8 k-points): 45 s on 16 vCPUs (AMD EPYC).", "r²SCAN single point with independent-particle optics, 2 runs (48 atoms, 48 k-points): 18 s (1 k-point for the optics, 83 empty bands) and 3.9 min (116 empty bands) on 16 vCPUs (AMD EPYC).", "Together these used 79 vCPU-minutes."]}}